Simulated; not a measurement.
{"formula": "ZnCN2", "space_group": "I-42d", "property": "point defect", "of": {"defect": "P on N's site"}, "method": {"name": "r²SCAN supercell at one k-point, searched from several starting structures in PBEsol, corrected for its size, and set against HSE06's band edges, with the energies of the states that are stable or nearly so from a larger supercell of 160 atoms", "program": "VASP 6.6.1, with our DFT code for the band edges and the permittivity, and pydefect 0.10.1 for the correction", "known_error": "This sort of defect wasn't checked systematically, but donors' levels deeper than 0.1 eV were 0.4 eV from measured ones on average, and anion vacancies' 0.6 eV, and localised holes were up to 0.8 eV too deep; formation energies were 0.5 eV off for Schottky and Frenkel pairs, nearly all in halides, and a like calculation of neutral oxygen vacancies was 0.8 eV off; those tests had no larger supercell."}, "notes": ["Charges from +4 to −2 were calculated, in a supercell of 64 atoms whose images lie 10.3 Å apart. There, at one mean-value k-point, away from Γ, VASP relaxed 23 defect structures with PBEsol, and then, with r²SCAN, the best at each charge that the defect held. A relaxation stops, often at its first step in the second functional, once it is predicted to gain under 4 meV more in the first or 8 meV in the second, and that gain is counted. One that runs out of steps may have up to 50 meV left. The size correction (after Kumagai and Oba) uses a static permittivity of 5.7 to 8.7 by axis.", "An electron that might trap itself beside it wasn't sought. Only the nearest neighbours are listed, so longer bonds may be left out. HSE06 often makes so wide a gap too narrow, by a few tenths of an eV or, in the widest, by over 2 eV, so levels may lie further from one edge or both than is given, and one just inside the true gap may be missed. The edges' error also passes into the formation energies of charged states, and of those with a shallow or localised carrier.", "The remaining notes are on the crystal's structure and ground state.", "The gap in r²SCAN is typically 20 to 30% too narrow, by our tests."], "caution": "Some of these results are doubtful; see the notes after them.", "values": {"host_band_gap_eV": 4.9, "stable_charges": [1, 0], "further_charges_may_be_stable": true, "transition_levels": [{"charges": "+1/0", "above_valence_band_eV": 1.02, "below_conduction_band_eV": 3.88, "kind": "hole localised at the defect"}], "formation_energy_with_fermi_level_at_valence_band_top_eV": {"+1": 2.78, "0": 3.8}, "formation_energy_with_fermi_level_in_mid_gap_eV": 3.8, "growth_for_these_energies": {"chemical_potentials_from_elements_at_0_K_eV": {"P": -2.38, "N": -0.3}, "in_equilibrium_with": ["elemental C", "elemental Zn", "solid Zn₂PN₃ from the Materials Project"]}, "unpaired_electrons": {"+1": 1, "0": 0}, "capture_of_a_carrier": {"charge_before": 1, "captures": "electron", "zero_phonon_line_eV": 3.88, "relaxation_energy_eV": 0.71, "mean_phonon_energy_meV": 86, "huang_rhys_factor": null, "classical_barrier_to_nonradiative_capture_eV": 3.55, "emission_peak_if_radiative_eV": 3.17, "emission_width_at_300_K_eV": 0.6}}, "structure": {"cell": {"a": 8.786, "c": 5.411}, "sites": [["Zn", "8d", 0.0464, 0.25, 0.125], ["C", "8d", 0.5685, 0.25, 0.125], ["N", "16e", 0.0723, 0.6912, 0.4202]], "relaxed_in": "r²SCAN", "starting_structure": "a measured one from the Crystallography Open Database"}, "ground_state": {"method": "r²SCAN", "program": "our DFT code", "energy_above_hull_meV_per_atom": 0, "magnetic_order": "none"}, "notes_on_the_results": {"notes": ["Aligned by the mean electrostatic potential, HSE06's valence-band top lies 0.58 eV below r²SCAN's, and its conduction-band bottom 0.44 eV above r²SCAN's, whose gap is 3.89 eV with the supercell's settings. Unless it is said below, a deep level stays put while those edges move, so its depth changes by that edge's shift.", "With r²SCAN, VASP also relaxed the states that are stable or nearly so in a larger supercell, of 160 atoms whose images lie 13.6 Å apart, and corrected them likewise. That changed their energies by −0.04 eV at +1, −0.06 eV at +1 with the hole trapped, −0.03 eV at 0, −0.01 eV at −1 and +0.11 eV at −2. The results include those changes, while the structures, the relaxation that follows a capture and any other state's energy are the first cell's. Counting from the valence-band top, the first cell alone gave (+1/0) at 0.98 eV; (0/−1) at 4.16 eV; (−1/−2) at 4.56 eV. Not all of that is settled. A still larger cell might move (−1/−2) by up to as much again, either way.", "At the level (+1/0) the hole is localised on a single P (one with 1 C and 2 Zn neighbours). Its energy is taken from the orbital that it empties, in the distorted cell with that orbital filled, since r²SCAN would spread it out, and moves with the valence-band top from r²SCAN to HSE06.", "At a charge of 0, it has 1 C at 1.63 Å and 2 Zn at 2.28 Å, where N had 1 C at 1.22 Å and 2 Zn at 1.98 to 2.03 Å, and lies 0.5 Å off the site. At a charge of −1, with one unpaired electron and 48% of the atoms' spin on one C, it has 1 C at 1.73 Å and 2 Zn at 2.26 to 2.29 Å, where N had 1 C at 1.22 Å and 2 Zn at 1.98 to 2.03 Å, and lies 0.7 Å off the site. At a charge of −2, it has 1 C at 1.84 Å and 3 Zn at 2.25 to 2.49 Å, where N had 1 C at 1.22 Å and 2 Zn at 1.98 to 2.03 Å, and lies 0.8 Å off the site. At a charge of +1 the defect has the localised hole. 44% of its orbital is on one P, with 17% on one N nearby. The P's bond to C, of 1.63 Å, lengthens by 0.04 Å, and its 2 bonds to Zn, of 2.28 Å, lengthen by between 0.05 and 0.12 Å. The P moves 0.23 Å relative to those neighbours.", "By these energies the crystal can't form from N₂ at 1000 K and 1 bar (−1.03 eV for N), so the growth that needs the least of that gas is taken, whether or not it is the best.", "At a charge of +1 the defect can capture an electron from the conduction-band bottom, which frees 3.88 eV. The atoms then move, by 3.6 amu^½ Å in mass-weighted distance, and give 0.71 eV to phonons, so the emission peaks at 3.17 eV. Of that relaxation, 0.29 eV is the correction for the cell's size, mostly for the ions' polarisation beyond it. The motion and its forces are only those within the cell. By the forces that set off that motion, the phonons' mean energy is 86 meV, and so the Huang–Rhys factor is 8.3. That makes the band 0.58 eV wide at half its height in the cold, and 0.60 eV at 300 K. The two states' parabolas cross 3.5 eV up, which is the classical barrier to capture without light. Any error in HSE06's gap passes into these energies. Stiff modes rule the phonons' mean energy, and far softer ones the atoms' motion, so that Huang–Rhys factor can't be trusted. The electron is taken from its band's edge, though by this method it first traps itself in this crystal, by 0.37 eV, which would lower the zero-phonon line by as much. In our tests in GaN, this method's emission peaks were 0.15 to 0.9 eV too low.", "These further numbers aren't settled. A state at a charge of +3 isn't counted, since this method can't put a further, loosely held hole on the same footing as the trapped first one. If it is counted, then by r²SCAN's own states, at +4, +3, +2, +1, 0, −1 and −2, without the trapped one, (+3/+1) lies 0.40 eV above the valence-band top.", "At a charge of −1, but for the move of the conduction-band bottom to HSE06's, electrons are bound hardly more deeply than in the perfect crystal, if at all, and may lie on the host. So that charge isn't counted. Whether a charge more negative than 0 is stable isn't known, since that turns on an energy that this method can't give.", "These numbers aren't settled, and are only for information. With the Fermi level at the valence-band top, the formation energy came out at 7.98 eV at a charge of −1 and 12.66 eV at −2. Counted from the valence-band top, the runs put the level (0/−1) at 4.18 eV and the level (−1/−2) at 4.68 eV.", "The remaining notes are on the crystal's structure and ground state.", "Learned potentials relaxed some other structures of this formula and put them higher, and DFT didn't calculate them, so one may still be lower."]}, "run_times": {"this_property": ["Our DFT code, r²SCAN single point (16 atoms, 45 k-points): 4 s on 4 vCPUs (AMD EPYC).", "Our DFT code, HSE06 single point with band energies (16 atoms, 45 k-points, bands at 4 k-points): 52 s on 16 vCPUs (AMD EPYC).", "Our DFT code, r²SCAN single point with band energies (16 atoms, 6×6×6 k-mesh, bands at 4 k-points): 13 s on 4 vCPUs (AMD EPYC).", "Our DFT code, r²SCAN DFPT Γ-point phonons, permittivity and Born charges with their ground state (16 atoms, 45 k-points, further k-points of its own for the field's response): 22 s on 16 vCPUs (AMD EPYC).", "pydefect, finite-size charge corrections, 37 runs: 2 to 7 s each on 4 vCPUs, summing to 1.7 min.", "Its runs, timed or not, include those on the perfect crystal, and any on an element, but not those behind its hull of competing phases."]}}